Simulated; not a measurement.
{"formula": "Sr2PaScSb4", "space_group": "P2/m", "property": "electric field gradients and quadrupole couplings", "method": {"name": "r²SCAN+rVV10", "program": "dft", "known_error": "In our tests on 74 crystals, 83 quadrupole couplings of various elements lay typically 10% from the measured ones, and within 25% four times in five, though small ones can be far off."}, "notes": ["The gradients are for atoms at rest. Vzz is the tensor's principal value of largest size. A coupling is the size of eQVzz/h, for the isotope's tabulated quadrupole moment Q (Stone, IAEA, INDC(NDS)-0833, 2021). A site's number counts its element's sites in the structure's order.", "Spin–orbit coupling is left out, which can move the gradients at and beside Pa and Sb. In our tests it moved some heavy elements' by next to nothing, and Bi's in Bi₂Se₃ by over half.", "The remaining notes are on the crystal's structure and ground state.", "Few compounds of Pa have been made, so a missing competing phase is likelier than usual.", "The ground state's two gaps alone don't show whether spin–orbit coupling has inverted the bands.", "With spin–orbit coupling a gap in r²SCAN+rVV10 is usually too narrow, unless the bands are inverted, so it needn't be nearer the real one than the gap without."], "caution": "Some of these results are doubtful; see the notes after them.", "values": {"sites": {"Sr1": {"Vzz_1e21_V_per_m2": 1.16, "asymmetry": 0.97, "isotope": "87Sr", "quadrupole_coupling_size_MHz": 8.58, "highest_NQR_line_MHz": 1.31}, "Sr2": {"Vzz_1e21_V_per_m2": 1.05, "asymmetry": 0.96, "isotope": "87Sr", "quadrupole_coupling_size_MHz": 7.78, "highest_NQR_line_MHz": 1.19}, "Pa": {"Vzz_1e21_V_per_m2": null}, "Sc": {"Vzz_1e21_V_per_m2": 0.087, "asymmetry": 0.84, "isotope": "45Sc", "quadrupole_coupling_size_MHz": 0.464, "highest_NQR_line_MHz": 0.092}, "Sb1": {"Vzz_1e21_V_per_m2": 4.1, "asymmetry": 0.49, "Vzz_axis": "along its bonds to Sc and Sr", "isotope": "121Sb", "quadrupole_coupling_size_MHz": 53.9, "highest_NQR_line_MHz": 15.5}, "Sb2": {"Vzz_1e21_V_per_m2": -6.05, "asymmetry": 0.18, "Vzz_axis": "along its bonds to Pa and Sr", "isotope": "121Sb", "quadrupole_coupling_size_MHz": 79.5, "highest_NQR_line_MHz": 23.7}}}, "structure": {"cell": {"a": 7.614, "b": 4.474, "c": 7.934, "beta": 108.94}, "sites": [["Sr", "1a", 0, 0, 0], ["Sr", "1e", 0.5, 0.5, 0], ["Pa", "1f", 0, 0.5, 0.5], ["Sc", "1g", 0.5, 0, 0.5], ["Sb", "2m", 0.2436, 0, 0.7187], ["Sb", "2n", 0.264, 0.5, 0.2853]], "relaxed_in": "r²SCAN+rVV10", "starting_structure": "a calculated one from the Alexandria database"}, "ground_state": {"method": "r²SCAN+rVV10", "program": "dft", "energy_above_hull_meV_per_atom": 21, "magnetic_order": "none"}, "notes_on_the_results": {"notes": ["In 10²¹ V/m², Vzz comes out as +7.62 (asymmetry 0.85) at Pa. That isn't given as a value, since the f shell may be partly filled, and this calculation can't be relied on for which of its orbitals are filled.", "By Löwdin's projections, Sb1's p orbital along the axis of Vzz holds 1.28 electrons, and the two across it 1.25 each on average; Sb2's p orbital along the axis of Vzz holds 1.28 electrons, and the two across it 1.31 each on average. These counts move charge from anions to cations, so they compare only between sites with like neighbours, and to about 0.03 electron. In our tests an imbalance of under 0.2 electron followed the gradient poorly.", "Where the asymmetry is near 1, Vzz's sign and axis say little.", "The remaining notes are on the crystal's structure and ground state.", "In r²SCAN+rVV10, a gap as narrow as this crystal's is often half the real one, or less."]}, "run_times": {"this_property": ["r²SCAN+rVV10 single point with electric field gradients (8 atoms, 144 k-points): 38 s on 4 vCPUs (Intel Xeon).", "r²SCAN+rVV10 single point (8 atoms, 144 k-points): 55 s on 4 vCPUs (Intel Xeon).", "Together these used 6.2 vCPU-minutes."]}}